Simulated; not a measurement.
{"formula": "ScMn3Pt4", "space_group": "Pmma", "property": "electric field gradients and quadrupole couplings", "method": {"name": "r²SCAN", "program": "dft", "known_error": "These runs use the DFT code's usual PAW data, as the ground state did."}, "notes": ["The gradients are for atoms at rest. Vzz is the tensor's principal value of largest size. A coupling is the size of eQVzz/h, for the isotope's tabulated quadrupole moment Q (Stone, IAEA, INDC(NDS)-0833, 2021). A site's number counts its element's sites in the structure's order.", "Spin–orbit coupling is left out, which can move the gradients at and beside Pt. In our tests it moved some heavy elements' by next to nothing, and Bi's in Bi₂Se₃ by over half.", "The remaining notes are on the crystal's structure and ground state.", "r²SCAN can give a metal moments that are too large, or that the real one lacks, and can choose the wrong order.", "r²SCAN's large moments on Mn made several metals' volumes over 5% too large in our tests."], "caution": "Some of these results are doubtful; see the notes after them.", "structure": {"cell": {"a": 9.154, "b": 5.774, "c": 4.695}, "sites": [["Sc", "2a", 0, 0, 0], ["Mn", "2b", 0, 0.5, 0], ["Mn", "2e", 0.25, 0, 0.4112], ["Mn", "2f", 0.25, 0.5, 0.3888], ["Pt", "4h", 0, 0.2566, 0.5], ["Pt", "4k", 0.25, 0.257, 0.8888]], "relaxed_in": "r²SCAN", "starting_structure": "a calculated one from the Alexandria database"}, "values": {"sites": {"Sc": {"Vzz_1e21_V_per_m2": -1.77, "asymmetry": 0.21, "isotope": "45Sc", "quadrupole_coupling_size_MHz": 9.44, "highest_NQR_line_MHz": 2.01}, "Mn1": {"Vzz_1e21_V_per_m2": -2.55, "asymmetry": 0.36, "isotope": "55Mn", "quadrupole_coupling_size_MHz": 20.4, "highest_NQR_line_MHz": 5.97}, "Mn2": {"Vzz_1e21_V_per_m2": 0.52, "asymmetry": 0.83, "isotope": "55Mn", "quadrupole_coupling_size_MHz": 4.11, "highest_NQR_line_MHz": 1.12}, "Mn3": {"Vzz_1e21_V_per_m2": 0.96, "asymmetry": 0.18, "isotope": "55Mn", "quadrupole_coupling_size_MHz": 7.64, "highest_NQR_line_MHz": 2.28}, "Pt1": {"Vzz_1e21_V_per_m2": 17.0, "asymmetry": 0.1, "Vzz_axis": "at 34° to its shortest bond (to Mn)"}, "Pt2": {"Vzz_1e21_V_per_m2": 3.22, "asymmetry": 0.25}}}, "ground_state": {"method": "r²SCAN", "program": "dft", "energy_above_hull_meV_per_atom": 40, "magnetic_order": "antiferromagnetic"}, "notes_on_the_results": {"notes": ["By Löwdin's projections in the DFT code, Pt1's d orbitals hold 9.12 electrons, and dxy + dx²−y² − (dxz + dyz)/2 − dz² is −0.02, with z along the axis of Vzz; Pt2's d orbitals hold 9.11 electrons, and dxy + dx²−y² − (dxz + dyz)/2 − dz² is −0.05, with z along the axis of Vzz. These counts move charge from anions to cations, so they compare only between sites with like neighbours, and to about 0.03 electron. A positive imbalance makes Vzz more positive, but uneven p orbitals, which aren't counted, often outweigh it.", "The gradient at Pt1 and Pt2 is what is left of large parts that cancel.", "At Sc, Mn1, Mn2 and Mn3, a coarser mesh of k-points may change the gradient by up to a quarter, or by 0.04 × 10²¹ V/m² where it is small.", "We haven't compared a gradient at Pt1 and Pt2 with measurement, so the known error doesn't cover it.", "The gradients are those of the magnetic state, whose order, uneven filling of the orbitals or slight distortion can give a site a gradient or an asymmetry that the structure's symmetry forbids. Where it makes a site's atoms differ, the largest is given. Vzz runs from ±2.11 to 3.22 at Pt2. An NQR line leaves out the hyperfine field of that order, which would split it.", "Where the asymmetry is near 1, Vzz's sign and axis say little.", "The remaining notes are on the crystal's structure and ground state.", "In its magnetic order, a distortion shifts atoms by up to 0.03 Å, which is averaged out in the structure that is given."]}, "run_times": {"this_property": ["r²SCAN single point with electric field gradients (32 atoms, 192 k-points, spin-polarised): 10 min on 16 vCPUs (Intel Xeon).", "r²SCAN single point with electric field gradients on a coarser k-mesh as a check (32 atoms, 120 k-points, spin-polarised): 4.3 min on 16 vCPUs (Intel Xeon).", "r²SCAN single point (32 atoms, 192 k-points, spin-polarised): 3.6 min on 16 vCPUs (Intel Xeon).", "Together these used 4.8 vCPU-hours."]}}